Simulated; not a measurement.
{"material": "NbSi₂ on InP(110)", "family": "semiconductors under one contact", "design": {"semiconductor": "InP", "face": "(110)", "contact": "NbSi2"}, "name": "NbSi₂ on InP(110)", "semiconductor": "InP", "semiconductor_face": "(110)", "contact": "NbSi2", "contact_structure": "CrSi₂ type", "contact_space_group": "P6_222", "spin": "none, so any magnetic order is left out", "terminating_element": null, "segregated_element": null, "method": "Periodic cells of alternating semiconductor and contact, each with two interfaces and its own orientation of the contact, which takes the strain. The learned potential PET-MAD chose each cell's endings and arrangement. Our DFT code then relaxed all but the semiconductor's middle in r²SCAN (PAW, 480 eV). A barrier joins r²SCAN's Fermi level to the bulk's HSE06 band edges through the electrostatic potential in that middle, with spin–orbit coupling in the valence edge. It and the interface energy are means of the cell's two interfaces. The interface energy is against the bulk semiconductor and the strained contact, whose strain energy is the learned potential's, at the chemical potentials given, which are in the middle of any range that is left free, and against the pure element for any added atoms. That with no reservoir has each cell at the potentials that favour it least, of those that the two crystals allow. A relaxation has settled once its forces are under 0.12 eV/Å and the next step promises under 0.03 eV, or once they are under 0.35 eV/Å and two steps have gained under 0.03 eV.", "check_against_measurements": {"summary": "The calculated electron barriers were compared with 84 published values, for cleanly laid metals and a few silicides on 16 semiconductors, and their difference between two semiconductors under one contact was 0.42 eV off (root mean square), or 0.38 eV without two partly finished cases. Diamond, SiC, GaN and ZnO were then set aside, as their barriers had been 0.6 to 1.2 eV off in separate checks of changing the contact, and on the other eleven it was 0.30 eV off, against 0.58 eV for predicting none, with barriers that were 0.16 eV too low on average, and nearly 0.4 eV on ZnS, ZnTe and CdTe. The difference between two contacts on one III–V crystal was worse than predicting none, and so was that between two nitrides or other such compounds on Si or Ge. On Ge, counting a later comparison, six of the seven contacts that were calculated under 0.35 eV measure 0.49 to 0.60. The ordered alloys, InAs, GaSb, AlSb, AlP, BP, BAs, BeTe, CdSe, the polar faces of CdS, compound contacts on any of these but Si and Ge, hole barriers, interface energies and the effect of changing the face are unchecked.", "properties": {"electron barrier": {"bar": "missed, with an error in a change of 0.42 eV, against a bar of 0.40 and 1.50 for predicting no change, once two partly finished cases are counted", "least_change_taken_as_resolved": "0.45 eV"}}, "failed": {"a barrier's change between two contacts on one III–V crystal": "an error in a change of 0.22 eV, against a bar of 0.40 and 0.17 for predicting no change", "a barrier's change between two nitrides or other such compounds on Si or Ge": "an error in a change of 0.36 eV, against a bar of 0.40 and 0.26 for predicting no change"}}, "notes": ["every interface is clean and at 0 K; the search lets the outer 3 to 4 Å of each crystal mix, which for a reactive metal can take up most or all of the contact, as that may be only 11 Å thick", "the search is short and can miss the lowest arrangement, and the barriers have no image lowering or band bending", "the k-mesh is shifted to leave out the zone's centre, so states at a band's very edge aren't sampled; a negative barrier means that the Fermi level lies in the band, and its size is rough", "VASP supplied the band edges' small steps from the k-mesh to the true extrema, and the spin–orbit shift"], "electron_barrier_eV": 0.41, "hole_barrier_eV": 0.92, "hse06_band_gap_eV": 1.34, "interface_energy_J_per_m2": 1.48, "interface_energy_with_no_reservoir_J_per_m2": 1.65, "values_are": "means over the cells", "cells_without_a_result": 0, "barrier_standard_error_eV": 0.12, "barrier_standard_error_is": "from these cells' scatter", "chemical_potentials_against_the_elements_eV": {"In": -0.38, "P": -0.38, "Nb": -0.8, "Si": -0.4}, "cells": [{"contact_face": "(10-10)", "contact_strains_percent": [3.6, 0.5], "area_angstrom2": 98.6, "formula": "In57Nb34P57Si59", "electron_barrier_eV": 0.29, "hole_barrier_eV": 1.05, "interface_energy_J_per_m2": 1.29, "rough_electron_barriers_at_the_semiconductors_upper_and_lower_faces_from_the_field_in_its_middle_eV": [0.15, 0.43], "k_mesh": [4, 2, 1], "largest_force_eV_per_angstrom": 0.055, "relaxation_settled": true, "thickest_mixed_layer_angstrom": 1.0, "contact_atoms": 93, "contact_atoms_over_3.6_angstrom_from_the_semiconductors": 59, "structure_from_the_learned_potential": {"lattice_angstrom": [[8.349, 0.0, 0.0], [0.0, 11.807, 0.0], [2.349, 3.305, 43.856]], "species": ["Nb", "Nb", "Nb", "Si", "Si", "Si", "Si", "Si", "Si", "Si", "Si", "Si", "Nb", "Nb", "Nb", "Nb", "Nb", "Nb", "P", "Si", "Si", "P", "P", "In", "In", "P", "P", "In", "In", "In", "In", "P", "In", "P", "P", "In", "P", "P", "P", "In", "In", "P", "P", "In", "In", "In", "In", "P", "P", "In", "In", "P", "P", "In", "In", "In", "In", "P", "P", "P", "P", "In", "In", "In", "In", "P", "P", "P", "P", "In", "In", "In", "In", "P", "P", "P", "P", "In", "In", "In", "In", "P", "P", "P", "P", "In", "In", "In", "In", "P", "P", "P", "P", "In", "In", "In", "In", "P", "P", "P", "P", "P", "In", "In", "P", "In", "P", "In", "P", "In", "In", "P", "P", "P", "In", "In", "P", "In", "P", "P", "P", "In", "In", "In", "P", "In", "In", "P", "Nb", "In", "P", "In", "In", "P", "P", "Si", "Si", "Si", "Nb", "Nb", "Nb", "Nb", "Nb", "Nb", "Si", "Si", "Si", "Si", "Si", "Si", "Si", "Si", "Si", "Nb", "Nb", "Nb", "Si", "Si", "Si", "Si", "Si", "Si", "Si", "Si", "Si", "Nb", "Nb", "Nb", "Nb", "Nb", "Nb", "Si", "Si", "Si", "Si", "Si", "Si", "Si", "Si", "Si", "Nb", "Nb", "Nb", "Si", "Si", "Si", "Si", "Si", "Si", "Si", "Si", "Si", "Nb", "Nb", "Nb", "Nb", "Nb", "Nb", "Si", "Si", "Si", "Si", "Si", "Si", "Si", "Si", "Si"], "cartesian_positions_angstrom": [[7.5, 9.735, -17.768], [4.756, 1.841, -17.764], [1.963, 5.793, -17.746], [3.62, 11.304, -17.193], [0.286, 0.271, -17.186], [3.086, 8.191, -17.079], [6.375, 7.356, -17.035], [0.848, 3.416, -17.019], [5.848, 4.18, -16.918], [6.17, 11.69, -16.545], [3.316, 3.725, -16.446], [0.569, 7.891, -16.3], [2.186, 1.332, -15.759], [7.881, 5.498, -15.697], [4.924, 9.489, -15.718], [1.748, 10.229, -15.71], [7.361, 2.106, -15.677], [4.351, 6.077, -15.662], [1.87, 6.026, -15.235], [4.783, 1.455, -15.134], [7.507, 9.928, -15.072], [0.172, 0.176, -14.314], [3.788, 11.286, -14.24], [6.326, 7.536, -13.97], [2.878, 8.203, -13.892], [8.155, 4.139, -13.599], [4.205, 4.724, -13.464], [2.204, 3.084, -13.472], [5.945, 2.955, -13.147], [8.376, 0.238, -11.67], [4.016, 11.797, -11.617], [2.108, 7.315, -11.554], [0.031, 5.747, -11.479], [6.36, 7.302, -11.42], [2.113, 1.638, -11.358], [4.228, 5.912, -11.24], [6.139, 1.369, -11.243], [0.037, 10.419, -9.594], [4.146, 10.285, -9.532], [2.044, 8.841, -9.492], [6.319, 8.934, -9.467], [8.365, 4.387, -9.32], [4.197, 4.405, -9.226], [6.265, 2.926, -9.237], [2.111, 2.955, -9.224], [4.178, 11.734, -7.364], [0.016, 11.747, -7.359], [6.276, 7.45, -7.348], [2.069, 7.422, -7.344], [8.338, 5.938, -7.287], [4.18, 5.983, -7.244], [2.102, 1.403, -7.241], [6.271, 1.393, -7.235], [2.087, 2.952, -5.218], [2.087, 8.855, -5.218], [6.262, 2.952, -5.218], [6.262, 8.855, -5.218], [0.0, 10.331, -5.218], [0.0, 4.428, -5.218], [4.174, 10.331, -5.218], [4.174, 4.428, -5.218], [4.174, 5.904, -3.131], [4.174, 0.0, -3.131], [0.0, 5.904, -3.131], [0.0, 0.0, -3.131], [2.087, 1.476, -3.131], [2.087, 7.38, -3.131], [6.262, 1.476, -3.131], [6.262, 7.38, -3.131], [6.262, 8.855, -1.044], [6.262, 2.952, -1.044], [2.087, 8.855, -1.044], [2.087, 2.952, -1.044], [4.174, 4.428, -1.044], [4.174, 10.331, -1.044], [0.0, 4.428, -1.044], [0.0, 10.331, -1.044], [0.0, 0.0, 1.044], [0.0, 5.904, 1.044], [4.174, 0.0, 1.044], [4.174, 5.904, 1.044], [6.262, 7.38, 1.044], [6.262, 1.476, 1.044], [2.087, 7.38, 1.044], [2.087, 1.476, 1.044], [2.087, 2.952, 3.131], [2.087, 8.855, 3.131], [6.262, 2.952, 3.131], [6.262, 8.855, 3.131], [0.0, 10.331, 3.131], [0.0, 4.428, 3.131], [4.174, 10.331, 3.131], [4.174, 4.428, 3.131], [4.174, 5.904, 5.218], [4.174, 0.0, 5.218], [0.0, 5.904, 5.218], [0.0, 0.0, 5.218], [2.087, 1.476, 5.218], [2.087, 7.38, 5.218], [6.262, 1.476, 5.218], [6.262, 7.38, 5.218], [0.027, 10.268, 7.24], [2.063, 2.988, 7.259], [6.24, 2.992, 7.28], [4.175, 10.291, 7.283], [6.27, 8.838, 7.291], [4.147, 4.456, 7.329], [2.101, 8.787, 7.367], [8.332, 4.464, 7.37], [8.311, 11.781, 9.248], [4.153, 11.805, 9.312], [2.054, 1.437, 9.299], [6.26, 1.451, 9.326], [6.25, 7.397, 9.4], [4.178, 5.942, 9.42], [8.34, 5.937, 9.484], [2.082, 7.406, 9.595], [2.228, 3.059, 11.195], [8.161, 10.263, 11.262], [4.012, 10.377, 11.403], [4.384, 4.352, 11.41], [6.404, 2.802, 11.48], [6.053, 8.814, 11.535], [1.931, 8.914, 11.742], [0.296, 4.608, 11.745], [8.151, 11.734, 13.298], [3.89, 11.804, 13.495], [2.43, 2.154, 13.686], [8.248, 2.955, 13.758], [5.761, 7.253, 13.851], [6.082, 1.47, 13.912], [4.443, 4.711, 13.956], [1.327, 5.588, 13.981], [1.806, 8.81, 14.44], [6.921, 9.56, 14.721], [7.22, 5.089, 15.107], [4.058, 9.231, 15.279], [1.12, 1.212, 15.29], [8.22, 7.551, 15.824], [3.143, 6.9, 15.826], [2.654, 3.501, 15.824], [5.498, 11.336, 15.842], [5.911, 2.904, 15.882], [0.461, 10.608, 15.935], [0.11, 3.187, 16.496], [2.95, 11.113, 16.68], [5.672, 7.151, 16.702], [4.078, 1.528, 17.148], [1.334, 5.444, 17.176], [4.48, 4.896, 17.18], [7.294, 0.934, 17.191], [6.879, 9.379, 17.289], [1.717, 8.773, 17.322], [7.083, 5.171, 17.846], [1.521, 1.219, 17.909], [4.31, 9.105, 17.948], [2.649, 3.577, 18.518], [5.431, 11.459, 18.54], [8.214, 7.496, 18.546], [5.971, 2.812, 18.54], [0.402, 10.684, 18.584], [3.179, 6.748, 18.525], [5.698, 7.126, 19.222], [0.131, 3.197, 19.17], [2.922, 11.064, 19.222], [4.538, 4.836, 19.93], [7.324, 0.896, 19.939], [1.75, 8.762, 19.977], [1.285, 5.49, 19.93], [4.072, 1.557, 19.934], [6.855, 9.418, 19.985], [7.087, 5.157, 20.685], [1.521, 1.222, 20.695], [4.301, 9.094, 20.718], [3.109, 6.845, 21.35], [5.893, 2.913, 21.323], [0.327, 10.783, 21.365], [2.714, 3.475, 21.324], [5.502, 11.344, 21.354], [8.284, 7.4, 21.365], [5.7, 7.126, 22.008], [0.128, 3.194, 21.985], [2.912, 11.065, 22.013], [1.263, 5.542, 22.649], [4.037, 1.604, 22.636], [6.824, 9.472, 22.681], [4.571, 4.784, 22.636], [7.348, 0.843, 22.651], [1.784, 8.72, 22.682], [4.306, 9.095, 23.304], [7.093, 5.16, 23.297], [1.526, 1.225, 23.295], [3.151, 6.8, 24.062], [5.928, 2.86, 24.016], [0.359, 10.736, 24.077], [8.254, 7.448, 24.086], [2.677, 3.528, 24.017], [5.45, 11.39, 24.059], [5.7, 7.118, 24.831], [0.129, 3.19, 24.782], [2.902, 11.063, 24.857], [1.719, 8.811, 25.49], [4.505, 4.875, 25.435], [7.282, 0.935, 25.444], [1.33, 5.459, 25.478], [4.089, 1.514, 25.441], [6.902, 9.352, 25.494]]}, "structure_relaxed_in_r2scan": {"lattice_angstrom": [[8.349, 0.0, 0.0], [0.0, 11.807, 0.0], [2.347, 3.288, 43.876]], "species": ["Nb", "Nb", "Nb", "Si", "Si", "Si", "Si", "Si", "Si", "Si", "Si", "Si", "Nb", "Nb", "Nb", "Nb", "Nb", "Nb", "P", "Si", "Si", "P", "P", "In", "In", "P", "P", "In", "In", "In", "In", "P", "In", "P", "P", "In", "P", "P", "P", "In", "In", "P", "P", "In", "In", "In", "In", "P", "P", "In", "In", "P", "P", "In", "In", "In", "In", "P", "P", "P", "P", "In", "In", "In", "In", "P", "P", "P", "P", "In", "In", "In", "In", "P", "P", "P", "P", "In", "In", "In", "In", "P", "P", "P", "P", "In", "In", "In", "In", "P", "P", "P", "P", "In", "In", "In", "In", "P", "P", "P", "P", "P", "In", "In", "P", "In", "P", "In", "P", "In", "In", "P", "P", "P", "In", "In", "P", "In", "P", "P", "P", "In", "In", "In", "P", "In", "In", "P", "Nb", "In", "P", "In", "In", "P", "P", "Si", "Si", "Si", "Nb", "Nb", "Nb", "Nb", "Nb", "Nb", "Si", "Si", "Si", "Si", "Si", "Si", "Si", "Si", "Si", "Nb", "Nb", "Nb", "Si", "Si", "Si", "Si", "Si", "Si", "Si", "Si", "Si", "Nb", "Nb", "Nb", "Nb", "Nb", "Nb", "Si", "Si", "Si", "Si", "Si", "Si", "Si", "Si", "Si", "Nb", "Nb", "Nb", "Si", "Si", "Si", "Si", "Si", "Si", "Si", "Si", "Si", "Nb", "Nb", "Nb", "Nb", "Nb", "Nb", "Si", "Si", "Si", "Si", "Si", "Si", "Si", "Si", "Si"], "cartesian_positions_angstrom": [[7.516, 9.744, -17.789], [4.758, 1.884, -17.779], [1.976, 5.812, -17.751], [3.646, 11.325, -17.191], [0.29, 0.266, -17.166], [3.076, 8.218, -17.095], [6.393, 7.378, -17.019], [0.882, 3.413, -17.031], [5.846, 4.215, -16.916], [6.188, 11.695, -16.548], [3.34, 3.745, -16.453], [0.584, 7.902, -16.337], [2.186, 1.332, -15.761], [7.891, 5.501, -15.7], [4.939, 9.468, -15.748], [1.8, 10.232, -15.714], [7.389, 2.146, -15.66], [4.339, 6.145, -15.676], [1.862, 6.088, -15.206], [4.798, 1.465, -15.149], [7.53, 9.906, -15.084], [0.173, 0.145, -14.318], [3.789, 11.319, -14.269], [6.363, 7.538, -13.961], [2.838, 8.262, -13.845], [8.084, 4.112, -13.596], [4.114, 4.739, -13.462], [2.164, 3.053, -13.472], [5.87, 2.969, -13.142], [8.354, 0.204, -11.679], [4.006, 11.798, -11.639], [2.106, 7.304, -11.546], [0.036, 5.723, -11.477], [6.385, 7.3, -11.423], [2.082, 1.616, -11.355], [4.245, 5.932, -11.248], [6.125, 1.367, -11.251], [0.022, 10.411, -9.578], [4.131, 10.281, -9.541], [2.03, 8.831, -9.489], [6.307, 8.927, -9.47], [8.359, 4.368, -9.315], [4.201, 4.402, -9.24], [6.26, 2.912, -9.247], [2.115, 2.954, -9.235], [4.174, 11.731, -7.38], [0.016, 11.753, -7.366], [6.268, 7.447, -7.344], [2.065, 7.414, -7.336], [8.331, 5.935, -7.298], [4.179, 5.974, -7.258], [2.102, 1.406, -7.24], [6.265, 1.391, -7.232], [2.087, 2.952, -5.218], [2.087, 8.855, -5.218], [6.262, 2.952, -5.218], [6.262, 8.855, -5.218], [0.0, 10.331, -5.218], [0.0, 4.428, -5.218], [4.174, 10.331, -5.218], [4.174, 4.428, -5.218], [4.174, 5.904, -3.131], [4.174, 0.0, -3.131], [0.0, 5.904, -3.131], [0.0, 0.0, -3.131], [2.087, 1.476, -3.131], [2.087, 7.38, -3.131], [6.262, 1.476, -3.131], [6.262, 7.38, -3.131], [6.262, 8.855, -1.044], [6.262, 2.952, -1.044], [2.087, 8.855, -1.044], [2.087, 2.952, -1.044], [4.174, 4.428, -1.044], [4.174, 10.331, -1.044], [0.0, 4.428, -1.044], [0.0, 10.331, -1.044], [0.0, 0.0, 1.044], [0.0, 5.904, 1.044], [4.174, 0.0, 1.044], [4.174, 5.904, 1.044], [6.262, 7.38, 1.044], [6.262, 1.476, 1.044], [2.087, 7.38, 1.044], [2.087, 1.476, 1.044], [2.087, 2.952, 3.131], [2.087, 8.855, 3.131], [6.262, 2.952, 3.131], [6.262, 8.855, 3.131], [0.0, 10.331, 3.131], [0.0, 4.428, 3.131], [4.174, 10.331, 3.131], [4.174, 4.428, 3.131], [4.174, 5.904, 5.218], [4.174, 0.0, 5.218], [0.0, 5.904, 5.218], [0.0, 0.0, 5.218], [2.087, 1.476, 5.218], [2.087, 7.38, 5.218], [6.262, 1.476, 5.218], [6.262, 7.38, 5.218], [0.03, 10.269, 7.245], [2.059, 2.991, 7.268], [6.234, 3.0, 7.28], [4.165, 10.295, 7.278], [6.268, 8.845, 7.298], [4.141, 4.466, 7.335], [2.104, 8.782, 7.375], [8.329, 4.472, 7.368], [8.308, 11.779, 9.264], [4.122, 11.826, 9.307], [2.027, 1.47, 9.32], [6.244, 1.432, 9.292], [6.261, 7.394, 9.395], [4.192, 5.931, 9.454], [8.365, 5.939, 9.497], [2.095, 7.413, 9.59], [2.157, 3.101, 11.233], [8.158, 10.298, 11.309], [4.017, 10.39, 11.383], [4.404, 4.302, 11.412], [6.453, 2.738, 11.452], [6.057, 8.814, 11.52], [1.936, 8.927, 11.74], [0.278, 4.738, 11.826], [8.063, 11.745, 13.343], [3.872, 11.775, 13.488], [2.431, 2.148, 13.677], [8.224, 2.959, 13.764], [5.7, 7.289, 13.842], [6.011, 1.466, 13.899], [4.453, 4.717, 13.943], [1.382, 5.567, 13.986], [1.776, 8.809, 14.411], [6.94, 9.512, 14.773], [7.238, 5.1, 15.107], [3.992, 9.257, 15.237], [1.133, 1.209, 15.272], [8.284, 7.54, 15.838], [3.164, 6.904, 15.834], [2.685, 3.466, 15.836], [5.501, 11.31, 15.827], [5.916, 2.93, 15.886], [0.473, 10.63, 15.933], [0.116, 3.164, 16.49], [2.948, 11.136, 16.694], [5.689, 7.131, 16.721], [4.108, 1.525, 17.159], [1.344, 5.424, 17.165], [4.474, 4.888, 17.199], [7.294, 0.944, 17.18], [6.867, 9.372, 17.26], [1.742, 8.802, 17.292], [7.081, 5.153, 17.833], [1.547, 1.248, 17.91], [4.3, 9.1, 17.928], [2.662, 3.569, 18.54], [5.441, 11.447, 18.54], [8.235, 7.484, 18.534], [5.973, 2.816, 18.549], [0.413, 10.716, 18.583], [3.176, 6.755, 18.518], [5.704, 7.131, 19.248], [0.141, 3.202, 19.205], [2.925, 11.062, 19.245], [4.541, 4.842, 19.941], [7.342, 0.895, 19.927], [1.762, 8.757, 19.968], [1.298, 5.5, 19.928], [4.068, 1.554, 19.926], [6.87, 9.421, 19.965], [7.094, 5.153, 20.68], [1.535, 1.233, 20.701], [4.314, 9.101, 20.706], [3.117, 6.842, 21.362], [5.901, 2.91, 21.326], [0.336, 10.776, 21.375], [2.714, 3.489, 21.332], [5.506, 11.354, 21.349], [8.292, 7.409, 21.365], [5.712, 7.134, 22.014], [0.133, 3.192, 21.995], [2.919, 11.063, 22.013], [1.269, 5.532, 22.666], [4.043, 1.601, 22.653], [6.827, 9.468, 22.687], [4.576, 4.794, 22.656], [7.357, 0.851, 22.665], [1.786, 8.723, 22.689], [4.305, 9.104, 23.323], [7.096, 5.162, 23.309], [1.529, 1.221, 23.316], [3.15, 6.807, 24.082], [5.942, 2.862, 24.034], [0.368, 10.729, 24.09], [8.258, 7.449, 24.101], [2.687, 3.532, 24.042], [5.459, 11.393, 24.061], [5.703, 7.125, 24.822], [0.144, 3.191, 24.774], [2.913, 11.066, 24.832], [1.729, 8.786, 25.525], [4.519, 4.87, 25.462], [7.304, 0.916, 25.464], [1.328, 5.468, 25.506], [4.093, 1.53, 25.462], [6.91, 9.367, 25.522]]}}, {"contact_face": "(0001)", "contact_strains_percent": [0.5, -1.5], "area_angstrom2": 98.6, "formula": "In52Nb35P54Si70", "electron_barrier_eV": 0.53, "hole_barrier_eV": 0.8, "interface_energy_J_per_m2": 1.66, "rough_electron_barriers_at_the_semiconductors_upper_and_lower_faces_from_the_field_in_its_middle_eV": [0.4, 0.66], "k_mesh": [4, 2, 1], "largest_force_eV_per_angstrom": 0.048, "relaxation_settled": true, "thickest_mixed_layer_angstrom": 0.0, "contact_atoms": 105, "contact_atoms_over_3.6_angstrom_from_the_semiconductors": 75, "structure_from_the_learned_potential": {"lattice_angstrom": [[-8.349, 0.0, 0.0], [-4.174, -11.807, 0.0], [4.288, 0.562, 43.227]], "species": ["Nb", "Si", "Nb", "Si", "Si", "Nb", "Nb", "Si", "Si", "Si", "Nb", "Si", "Si", "Si", "Si", "Si", "Si", "Si", "Si", "Si", "Si", "Si", "Nb", "Nb", "Si", "Nb", "Nb", "Nb", "Si", "Si", "P", "P", "P", "P", "P", "In", "In", "In", "In", "P", "In", "In", "P", "In", "P", "In", "P", "P", "P", "In", "In", "In", "In", "P", "P", "In", "In", "In", "In", "P", "P", "P", "P", "In", "In", "In", "In", "P", "P", "P", "P", "In", "In", "In", "In", "P", "P", "P", "P", "In", "In", "In", "In", "P", "P", "P", "P", "In", "In", "In", "In", "P", "P", "P", "P", "In", "In", "In", "In", "P", "P", "P", "P", "In", "P", "In", "P", "In", "In", "P", "P", "P", "P", "In", "In", "In", "In", "P", "P", "In", "P", "P", "In", "In", "P", "P", "In", "In", "In", "In", "In", "P", "P", "P", "P", "P", "Nb", "Nb", "Nb", "Si", "Si", "Si", "Si", "Si", "Nb", "Si", "Nb", "Si", "Si", "Si", "Si", "Si", "Si", "Si", "Si", "Nb", "Si", "Si", "Si", "Si", "Si", "Nb", "Nb", "Si", "Nb", "Nb", "Si", "Si", "Si", "Si", "Si", "Si", "Si", "Si", "Si", "Si", "Nb", "Nb", "Nb", "Nb", "Nb", "Nb", "Nb", "Nb", "Nb", "Nb", "Si", "Si", "Si", "Si", "Si", "Si", "Si", "Si", "Si", "Si", "Si", "Si", "Si", "Si", "Si", "Nb", "Nb", "Nb", "Nb", "Nb", "Si", "Si", "Si", "Si", "Si"], "cartesian_positions_angstrom": [[-6.872, -11.552, -16.183], [-4.104, -11.614, -16.164], [-6.869, -2.109, -16.164], [-5.485, -9.127, -16.143], [-9.627, -11.469, -16.143], [-2.693, -4.451, -16.142], [-6.875, -6.836, -16.136], [-4.112, -6.884, -16.118], [-8.263, -4.521, -16.116], [-4.104, -2.152, -16.119], [-11.004, -9.184, -16.117], [-5.466, -4.398, -16.11], [-1.297, -2.058, -16.111], [-9.609, -6.792, -16.106], [-8.267, -9.239, -16.101], [-4.142, -9.42, -14.084], [-9.597, -4.73, -14.006], [-8.283, -11.515, -14.016], [-5.468, -1.846, -13.998], [-5.446, -11.566, -14.004], [-4.082, -4.666, -13.978], [-8.25, -1.885, -13.978], [-11.055, -11.512, -13.96], [-2.706, -6.843, -13.942], [-5.546, -6.655, -13.933], [-2.708, -2.04, -13.93], [-6.885, -4.465, -13.904], [-6.816, -9.24, -13.885], [-8.29, -6.881, -13.822], [-9.533, -9.157, -13.65], [-4.592, -8.005, -12.478], [-9.089, -3.238, -12.44], [-4.755, -3.239, -12.431], [-10.225, -10.301, -11.68], [-6.381, -10.204, -11.463], [-4.228, -11.691, -11.364], [-2.777, -5.587, -11.25], [-4.026, -0.124, -11.237], [-7.221, -5.402, -11.164], [-8.352, -7.192, -9.551], [-2.163, -3.209, -9.533], [-10.486, -8.754, -9.498], [-4.148, -7.163, -9.466], [-6.373, -3.139, -9.456], [-8.436, -1.549, -9.421], [-6.257, -8.701, -9.399], [-4.25, -1.666, -9.285], [-10.435, -10.295, -7.399], [-6.264, -10.291, -7.349], [-0.014, -0.01, -7.341], [-4.175, -0.0, -7.317], [-8.346, -5.922, -7.305], [-4.136, -5.891, -7.273], [-2.051, -4.428, -7.262], [-6.255, -4.462, -7.248], [-6.262, -2.952, -5.218], [-2.087, -2.952, -5.218], [-6.262, -8.855, -5.218], [-10.436, -8.855, -5.218], [-8.349, -7.38, -5.218], [-4.174, -7.38, -5.218], [-4.174, -1.476, -5.218], [-8.349, -1.476, -5.218], [-4.174, 0.0, -3.131], [0.0, 0.0, -3.131], [-4.174, -5.904, -3.131], [-8.349, -5.904, -3.131], [-6.262, -4.428, -3.131], [-2.087, -4.428, -3.131], [-6.262, -10.331, -3.131], [-10.436, -10.331, -3.131], [-6.262, -8.855, -1.044], [-10.436, -8.855, -1.044], [-2.087, -2.952, -1.044], [-6.262, -2.952, -1.044], [-4.174, -1.476, -1.044], [-8.349, -1.476, -1.044], [-4.174, -7.38, -1.044], [-8.349, -7.38, -1.044], [-4.174, -5.904, 1.044], [-8.349, -5.904, 1.044], [0.0, 0.0, 1.044], [-4.174, 0.0, 1.044], [-6.262, -10.331, 1.044], [-10.436, -10.331, 1.044], [-2.087, -4.428, 1.044], [-6.262, -4.428, 1.044], [-2.087, -2.952, 3.131], [-6.262, -2.952, 3.131], [-10.436, -8.855, 3.131], [-6.262, -8.855, 3.131], [-4.174, -7.38, 3.131], [-8.349, -7.38, 3.131], [-8.349, -1.476, 3.131], [-4.174, -1.476, 3.131], [0.0, 0.0, 5.218], [-4.174, 0.0, 5.218], [-8.349, -5.904, 5.218], [-4.174, -5.904, 5.218], [-2.087, -4.428, 5.218], [-6.262, -4.428, 5.218], [-10.436, -10.331, 5.218], [-6.262, -10.331, 5.218], [-6.266, -8.828, 7.285], [-4.176, -1.51, 7.282], [-10.434, -8.838, 7.291], [-8.355, -1.514, 7.298], [-6.261, -2.958, 7.302], [-2.101, -2.979, 7.322], [-8.35, -7.34, 7.322], [-4.173, -7.351, 7.331], [-6.273, -10.414, 9.276], [-10.416, -10.413, 9.314], [-8.375, -5.791, 9.367], [-8.357, -0.035, 9.373], [-4.165, -0.1, 9.392], [-4.173, -5.881, 9.433], [-6.244, -4.375, 9.469], [-2.122, -4.344, 9.497], [-10.434, -8.84, 11.285], [-8.311, -7.389, 11.306], [-4.313, -7.57, 11.36], [-6.26, -2.75, 11.444], [-6.38, -9.114, 11.464], [-8.394, -1.374, 11.572], [-4.19, -1.267, 11.686], [-2.172, -2.91, 11.709], [-7.763, -10.772, 13.319], [-8.262, -6.215, 13.568], [-3.547, -6.738, 13.591], [-7.234, -0.253, 13.615], [-2.047, -4.647, 13.612], [-10.14, -9.769, 13.648], [-6.684, -3.778, 14.523], [-2.519, -1.431, 14.627], [-4.801, -9.898, 14.664], [-10.899, -8.664, 15.95], [-2.524, -3.906, 16.072], [-6.793, -6.192, 16.077], [-8.164, -8.606, 16.092], [-5.13, -3.984, 16.1], [-9.52, -11.022, 16.128], [-3.991, -6.236, 16.126], [-4.146, -1.436, 16.133], [-6.793, -10.967, 16.145], [-5.695, -8.486, 16.138], [-6.744, -1.544, 16.151], [-8.266, -3.804, 16.149], [-9.592, -6.318, 16.156], [-0.995, -1.592, 16.198], [-12.104, -11.076, 16.252], [-7.539, -7.423, 18.277], [-10.182, -7.482, 18.289], [-11.669, -9.738, 18.292], [-5.998, -5.083, 18.287], [-4.667, -7.44, 18.306], [-1.835, -2.729, 18.308], [-3.309, -5.069, 18.303], [-6.0, -9.799, 18.308], [-3.323, -0.346, 18.312], [-7.484, -2.705, 18.322], [-8.844, -5.086, 18.324], [-4.645, -2.727, 18.332], [-5.981, -0.369, 18.333], [-8.846, -9.8, 18.348], [-0.495, -0.341, 18.369], [-8.173, -11.036, 20.516], [-4.012, -8.664, 20.517], [-8.177, -6.313, 20.507], [-4.0, -3.959, 20.509], [-8.173, -1.596, 20.522], [-9.496, -8.559, 20.523], [-5.328, -6.205, 20.501], [-9.495, -3.847, 20.514], [-5.321, -1.486, 20.515], [-5.327, -10.913, 20.529], [-10.929, -10.976, 20.509], [-6.754, -8.613, 20.503], [-2.578, -6.263, 20.508], [-6.748, -3.902, 20.507], [-2.576, -1.536, 20.514], [-6.752, -10.98, 22.699], [-10.926, -8.619, 22.695], [-6.753, -6.258, 22.697], [-2.575, -3.902, 22.695], [-6.75, -1.538, 22.697], [-8.177, -8.57, 22.701], [-4.005, -6.211, 22.7], [-8.176, -3.854, 22.705], [-4.003, -1.494, 22.706], [-4.0, -10.933, 22.707], [-9.501, -11.031, 22.703], [-5.325, -8.666, 22.703], [-9.496, -6.306, 22.703], [-5.322, -3.951, 22.708], [-1.149, -1.587, 22.704], [-11.695, -9.786, 24.892], [-7.506, -7.444, 24.907], [-3.336, -5.081, 24.895], [-7.514, -2.719, 24.891], [-3.334, -0.358, 24.884], [-8.835, -9.798, 24.9], [-4.662, -7.439, 24.903], [-8.836, -5.084, 24.912], [-4.663, -2.724, 24.912], [-0.493, -0.36, 24.902], [-5.993, -9.795, 24.898], [-10.16, -7.436, 24.887], [-5.986, -5.09, 24.909], [-1.808, -2.726, 24.889], [-5.984, -0.365, 24.889]]}, "structure_relaxed_in_r2scan": {"lattice_angstrom": [[-8.349, 0.0, 0.0], [-4.174, -11.807, 0.0], [4.314, 0.549, 43.279]], "species": ["Nb", "Si", "Nb", "Si", "Si", "Nb", "Nb", "Si", "Si", "Si", "Nb", "Si", "Si", "Si", "Si", "Si", "Si", "Si", "Si", "Si", "Si", "Si", "Nb", "Nb", "Si", "Nb", "Nb", "Nb", "Si", "Si", "P", "P", "P", "P", "P", "In", "In", "In", "In", "P", "In", "In", "P", "In", "P", "In", "P", "P", "P", "In", "In", "In", "In", "P", "P", "In", "In", "In", "In", "P", "P", "P", "P", "In", "In", "In", "In", "P", "P", "P", "P", "In", "In", "In", "In", "P", "P", "P", "P", "In", "In", "In", "In", "P", "P", "P", "P", "In", "In", "In", "In", "P", "P", "P", "P", "In", "In", "In", "In", "P", "P", "P", "P", "In", "P", "In", "P", "In", "In", "P", "P", "P", "P", "In", "In", "In", "In", "P", "P", "In", "P", "P", "In", "In", "P", "P", "In", "In", "In", "In", "In", "P", "P", "P", "P", "P", "Nb", "Nb", "Nb", "Si", "Si", "Si", "Si", "Si", "Nb", "Si", "Nb", "Si", "Si", "Si", "Si", "Si", "Si", "Si", "Si", "Nb", "Si", "Si", "Si", "Si", "Si", "Nb", "Nb", "Si", "Nb", "Nb", "Si", "Si", "Si", "Si", "Si", "Si", "Si", "Si", "Si", "Si", "Nb", "Nb", "Nb", "Nb", "Nb", "Nb", "Nb", "Nb", "Nb", "Nb", "Si", "Si", "Si", "Si", "Si", "Si", "Si", "Si", "Si", "Si", "Si", "Si", "Si", "Si", "Si", "Nb", "Nb", "Nb", "Nb", "Nb", "Si", "Si", "Si", "Si", "Si"], "cartesian_positions_angstrom": [[-6.895, -11.534, -16.198], [-4.158, -11.607, -16.172], [-6.907, -2.113, -16.178], [-5.505, -9.113, -16.145], [-9.636, -11.454, -16.158], [-2.708, -4.443, -16.167], [-6.905, -6.826, -16.144], [-4.152, -6.888, -16.134], [-8.311, -4.507, -16.133], [-4.14, -2.147, -16.125], [-11.034, -9.174, -16.122], [-5.469, -4.376, -16.128], [-1.298, -2.039, -16.125], [-9.628, -6.779, -16.121], [-8.286, -9.23, -16.111], [-4.183, -9.439, -14.083], [-9.622, -4.714, -14.013], [-8.322, -11.529, -14.021], [-5.505, -1.808, -13.987], [-5.491, -11.558, -13.983], [-4.118, -4.665, -14.013], [-8.295, -1.845, -13.994], [-11.076, -11.509, -14.022], [-2.756, -6.84, -13.999], [-5.532, -6.626, -13.978], [-2.727, -2.015, -13.992], [-6.904, -4.46, -13.975], [-6.834, -9.22, -13.925], [-8.348, -6.854, -13.855], [-9.526, -9.169, -13.683], [-4.678, -8.012, -12.486], [-9.045, -3.251, -12.453], [-4.767, -3.23, -12.464], [-10.182, -10.265, -11.705], [-6.222, -10.236, -11.442], [-4.085, -11.772, -11.374], [-2.787, -5.559, -11.235], [-3.954, -0.056, -11.252], [-7.187, -5.467, -11.178], [-8.33, -7.229, -9.546], [-2.189, -3.196, -9.527], [-10.474, -8.755, -9.489], [-4.145, -7.173, -9.469], [-6.378, -3.18, -9.455], [-8.423, -1.578, -9.408], [-6.224, -8.726, -9.37], [-4.27, -1.648, -9.334], [-10.436, -10.3, -7.396], [-6.265, -10.314, -7.335], [-0.005, -0.02, -7.342], [-4.182, -0.016, -7.333], [-8.329, -5.926, -7.316], [-4.111, -5.892, -7.276], [-2.038, -4.422, -7.262], [-6.237, -4.469, -7.239], [-6.262, -2.952, -5.218], [-2.087, -2.952, -5.218], [-6.262, -8.855, -5.218], [-10.436, -8.855, -5.218], [-8.349, -7.38, -5.218], [-4.174, -7.38, -5.218], [-4.174, -1.476, -5.218], [-8.349, -1.476, -5.218], [-4.174, 0.0, -3.131], [0.0, 0.0, -3.131], [-4.174, -5.904, -3.131], [-8.349, -5.904, -3.131], [-6.262, -4.428, -3.131], [-2.087, -4.428, -3.131], [-6.262, -10.331, -3.131], [-10.436, -10.331, -3.131], [-6.262, -8.855, -1.044], [-10.436, -8.855, -1.044], [-2.087, -2.952, -1.044], [-6.262, -2.952, -1.044], [-4.174, -1.476, -1.044], [-8.349, -1.476, -1.044], [-4.174, -7.38, -1.044], [-8.349, -7.38, -1.044], [-4.174, -5.904, 1.044], [-8.349, -5.904, 1.044], [0.0, 0.0, 1.044], [-4.174, 0.0, 1.044], [-6.262, -10.331, 1.044], [-10.436, -10.331, 1.044], [-2.087, -4.428, 1.044], [-6.262, -4.428, 1.044], [-2.087, -2.952, 3.131], [-6.262, -2.952, 3.131], [-10.436, -8.855, 3.131], [-6.262, -8.855, 3.131], [-4.174, -7.38, 3.131], [-8.349, -7.38, 3.131], [-8.349, -1.476, 3.131], [-4.174, -1.476, 3.131], [0.0, 0.0, 5.218], [-4.174, 0.0, 5.218], [-8.349, -5.904, 5.218], [-4.174, -5.904, 5.218], [-2.087, -4.428, 5.218], [-6.262, -4.428, 5.218], [-10.436, -10.331, 5.218], [-6.262, -10.331, 5.218], [-6.268, -8.828, 7.287], [-4.185, -1.496, 7.285], [-10.433, -8.849, 7.299], [-8.365, -1.497, 7.302], [-6.27, -2.941, 7.275], [-2.107, -2.97, 7.322], [-8.358, -7.345, 7.319], [-4.17, -7.36, 7.32], [-6.282, -10.387, 9.289], [-10.419, -10.385, 9.346], [-8.401, -5.806, 9.374], [-8.36, -0.003, 9.374], [-4.16, -0.075, 9.395], [-4.155, -5.876, 9.409], [-6.253, -4.407, 9.398], [-2.125, -4.325, 9.505], [-10.494, -8.813, 11.338], [-8.353, -7.388, 11.33], [-4.37, -7.558, 11.336], [-6.22, -2.636, 11.182], [-6.43, -9.119, 11.492], [-8.38, -1.388, 11.561], [-4.168, -1.252, 11.689], [-2.171, -2.924, 11.735], [-7.749, -10.726, 13.415], [-8.36, -6.238, 13.587], [-3.826, -6.611, 13.573], [-7.2, -0.313, 13.608], [-2.093, -4.644, 13.672], [-10.154, -9.766, 13.683], [-6.706, -3.862, 14.552], [-2.551, -1.454, 14.618], [-4.762, -9.858, 14.682], [-10.843, -8.712, 16.025], [-2.538, -3.902, 16.154], [-6.78, -6.188, 16.08], [-8.149, -8.659, 16.109], [-5.122, -4.011, 16.12], [-9.475, -11.029, 16.118], [-3.954, -6.262, 16.129], [-4.153, -1.422, 16.146], [-6.777, -10.968, 16.225], [-5.718, -8.503, 16.163], [-6.736, -1.558, 16.196], [-8.274, -3.744, 16.162], [-9.648, -6.335, 16.154], [-0.994, -1.573, 16.165], [-12.077, -11.081, 16.26], [-7.521, -7.446, 18.284], [-10.168, -7.484, 18.314], [-11.66, -9.75, 18.325], [-5.991, -5.083, 18.289], [-4.65, -7.446, 18.326], [-1.824, -2.706, 18.318], [-3.311, -5.065, 18.335], [-5.969, -9.796, 18.332], [-3.339, -0.365, 18.346], [-7.482, -2.718, 18.34], [-8.831, -5.098, 18.313], [-4.649, -2.721, 18.36], [-5.968, -0.362, 18.356], [-8.83, -9.806, 18.387], [-0.492, -0.351, 18.387], [-8.173, -11.046, 20.548], [-4.011, -8.67, 20.542], [-8.173, -6.32, 20.521], [-4.004, -3.969, 20.534], [-8.17, -1.606, 20.545], [-9.487, -8.555, 20.545], [-5.319, -6.208, 20.518], [-9.488, -3.849, 20.521], [-5.317, -1.484, 20.541], [-5.314, -10.911, 20.552], [-10.921, -10.975, 20.547], [-6.751, -8.619, 20.535], [-2.573, -6.263, 20.539], [-6.744, -3.914, 20.532], [-2.563, -1.54, 20.544], [-6.745, -10.986, 22.731], [-10.923, -8.615, 22.726], [-6.746, -6.262, 22.726], [-2.571, -3.905, 22.722], [-6.746, -1.541, 22.724], [-8.174, -8.573, 22.728], [-4.005, -6.213, 22.725], [-8.177, -3.855, 22.728], [-4.003, -1.492, 22.73], [-4.0, -10.93, 22.734], [-9.491, -11.032, 22.73], [-5.32, -8.666, 22.73], [-9.488, -6.305, 22.727], [-5.313, -3.954, 22.73], [-1.138, -1.59, 22.731], [-11.693, -9.789, 24.924], [-7.512, -7.443, 24.942], [-3.332, -5.076, 24.932], [-7.508, -2.708, 24.922], [-3.334, -0.345, 24.922], [-8.835, -9.8, 24.93], [-4.661, -7.442, 24.941], [-8.83, -5.079, 24.945], [-4.654, -2.724, 24.943], [-0.48, -0.355, 24.938], [-5.991, -9.8, 24.935], [-10.15, -7.44, 24.923], [-5.983, -5.101, 24.938], [-1.806, -2.729, 24.917], [-5.977, -0.373, 24.922]]}}], "notes_on_the_results": {"notes": ["the search could add or remove atoms at the chemical potentials given, as if from a reservoir, and the interface energy includes what that gained; had the two crystals been their only source, with pure elements left over, the same cells would give 1.65 J/m², or less if those elements reacted in turn"]}, "run_times": ["structure search with the learned potential PET-MAD, 2 runs (207 to 211 atoms): 1,486 to 1,504 s each on 16 vCPUs (AMD EPYC).", "r²SCAN relaxation in our DFT code, 2 runs (207 to 211 atoms): 332 to 405 s each on 16 vCPUs (AMD EPYC).", "r²SCAN single point in our DFT code (207 atoms): 545 s on 60 vCPUs (Intel Xeon).", "r²SCAN single point in our DFT code (211 atoms): 104 s on 60 vCPUs (AMD EPYC)."]}